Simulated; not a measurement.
{"formula": "Rb2SnI2Br4", "space_group": "I4/mmm", "property": "spin–orbit splittings at the band edges", "method": {"name": "r²SCAN with spin–orbit coupling", "program": "dft", "known_error": "In our tests on 11 semiconductors with no atom heavier than tellurium, r²SCAN's split-off energies were typically 5% under the measured ones (in Carrier and Wei, arXiv:cond-mat/0403409), while its gaps are usually too narrow, and its spin splittings have had only one test against measurement (Sakano et al., arXiv:1205.3005)."}, "notes": ["The bands, and so the gap, were made self-consistent with spin–orbit coupling, with no atom moved.", "The crystal has an inversion, which with time reversal keeps every level twofold, so no band's spins are split.", "The remaining notes are on the crystal's structure and ground state.", "With spin–orbit coupling a gap in r²SCAN+rVV10 is usually too narrow, so it needn't be nearer the real one than the gap without."], "caution": "The crystal's structure or ground state is in some doubt; see the notes after the results.", "structure": {"cell": {"a": 7.676, "c": 11.062}, "sites": [["Rb", "4d", 0, 0.5, 0.25], ["Sn", "2a", 0, 0, 0], ["I", "4e", 0, 0, 0.2562], ["Br", "8h", 0.2422, 0.2422, 0]], "relaxed_in": "r²SCAN+rVV10", "starting_structure": "a calculated one from the Alexandria database"}, "values": {"r²SCAN_gap_without_the_coupling_eV": 0.96, "r²SCAN_gap_with_the_coupling_eV": 0.79, "valence_top_at": "Γ", "conduction_bottom_at": "Γ", "valence_spin_splitting_meV": 0, "valence_spin_splitting_coefficient_α_eV_Å": 0, "conduction_spin_splitting_meV": 0, "conduction_spin_splitting_coefficient_α_eV_Å": 0}, "ground_state": {"method": "r²SCAN+rVV10", "program": "dft", "energy_above_hull_meV_per_atom": 13, "magnetic_order": "none"}, "notes_on_the_results": {"notes": ["Without the coupling, neither edge is a threefold level that lies clear of the other bands, so no split-off energy is given.", "The remaining notes are on the crystal's structure and ground state.", "At its size, the gap in r²SCAN+rVV10 is typically 20 to 40% too narrow, by our tests, and can be under half the real one."]}, "run_times": {"this_property": ["r²SCAN single point, 2 runs (9 atoms): 9 s (3×3×3 k-mesh) and 15 s (5×5×5 k-mesh) on 4 vCPUs (Intel Xeon).", "r²SCAN single point with band energies, 2 runs (9 atoms, 75 k-points): 13 s (bands at 3 k-points) and 25 s (bands at 59 k-points) on 4 vCPUs (Intel Xeon).", "r²SCAN+SOC single point with band energies (9 atoms, 75 k-points, with a search for the band edges over many further k-points): 16 s on 16 vCPUs (Intel Xeon).", "Together these used 8.4 vCPU-minutes."]}}